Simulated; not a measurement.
{"step": "NH3* + F* → NH2* + HF*", "face": "IrSi(011)", "about": "Part of a network of reactions for the thermal atomic layer deposition of IrSi on itself. The slab was cut from the crystal at rev-vdW-DF2's lattice (a = 5.556, b = 3.295, c = 6.265 Å), and is 7.4 Å thick, with its lowest 50% of atoms held and Si outermost. In rev-vdW-DF2 it had the lowest surface energy, by only 1 to 3%, of 38 endings of 9 low-index faces that aren't polar, each in its smallest cell, at chemical potentials midway between those of the film's equilibria with its two neighbouring solids. In rev-vdW-DF2's tests of this slab with Cl, CO and an adatom, a finer k-mesh than the energies' moved an energy of adsorption by up to 0.03 eV (1.6%), and more held layers by 0.07 eV (4.1%), where the percentages are of those energies' mean size.", "method": "Plane-wave PAW DFT in our DFT code. rev-vdW-DF2 made the structures and vibrations, from starts that learned potentials proposed, and r²SCAN+rVV10, optB88-vdW and RPBE are single points on those structures. optB88-vdW is close kin to rev-vdW-DF2, so their agreement shows little, and RPBE has no dispersion, so it binds large fragments too weakly. A star marks what is adsorbed. Each fragment is alone in its cell on a clean face, where a film that grows is crowded and rough. Energies are electronic, with no zero-point energy unless they say so. The slab is Ir48Si48, with its lowest 48 atoms held, in a cell of 1.57 nm² by 22.5 Å, with a dipole correction. Its k-mesh is 2×2 shifted for structures and 2×2 shifted for energies, which are extrapolated from a Gaussian smearing of 0.2 eV. Each energy had a search for lower electronic states. rev-vdW-DF2's also tested for a magnet, and the other methods have spin only where it found one. Wavenumbers are with the slab held still, so by the reduced mass the stretch of a bond to one of its atoms is too low, by up to about half where that atom is much the lighter. Reactants and products are each at their lowest found, and apart, from runs that aren't among those timed here. Atoms count as bonded within 1.22 times the sum of their covalent radii plus 0.1 Å, and hollows of different stacking aren't told apart.", "search": "The learned potential PET-MAD began 18 scans and 40 guesses with the bonds half made, and refined the lowest, which it also tried at 24 other places. Another learned potential climbed from 32 copies of the lowest tops. DFT tried 3 of the lowest paths, and a lower one may exist. Moves between sites and conformers are taken to be faster than the step. One calculator jumped between all these structures, which is the likely cause of any warning on its trajectory's energy.", "known_errors": ["Against 15 barriers of small molecules on Ru, Rh, Ir and NiAl, derived from measurements (three are those of functionals that match molecular beams, one of them RPBE), the mean absolute error was 0.41 eV (46% of the mean size) in rev-vdW-DF2, 0.50 (55%) in r²SCAN+rVV10, 0.35 (39%) in optB88-vdW and 0.16 (18%) in RPBE. On average rev-vdW-DF2 put the 7 from the gas 0.56 eV (77%) too low, the 5 splittings on the surface 0.29 eV (31%) too low and the 3 recombinations 0.28 eV (22%) too high. In rev-vdW-DF2, 29 differences between them of over 0.2 eV (0.87 on average) were 58% off, and 86% had the right sign. So rev-vdW-DF2 missed our pass mark (0.2 eV and 25%, with differences under 50% off and 85% right in sign). RPBE met it. Trends between faces are barely tested. No measured case had a halogen, a precursor or a large ligand, or was on Mo or a silicide.", "A random 162 steps were searched again on PET-MAD alone, about three times as hard and from another seed. In rev-vdW-DF2 its top was over 0.1 eV lower (about 14% of a typical barrier) in 24, and that much higher in 11. Only 10 of the lower ones were converged saddles that lead to the products, and those were at most 0.5 eV lower.", "As a test of the program alone, VASP made r²SCAN+rVV10 single points on the same structures for 1099 steps of smaller fragments without spin. Its barriers differed from our DFT code's by a mean 0.004 eV (0.6% of their mean size), and by at most 0.03."], "outcome": "In DFT a rough band between a minimum of the reactants and one of the products showed no saddle above both, so the top is the highest minimum on it.", "top_above_the_reactants_eV": {"rev-vdW-DF2": 1.5, "r²SCAN+rVV10": 1.71, "optB88-vdW": 1.47, "RPBE": 1.59, "range": "0.24 eV, 15% of their mean size (0.24 eV without RPBE)"}, "reaction_energy_eV": {"rev-vdW-DF2": 1.64, "r²SCAN+rVV10": 1.85, "optB88-vdW": 1.61, "RPBE": 1.53, "range": "0.32 eV, 19% of their mean size (0.24 eV without RPBE)", "signs": "agree"}, "rates": {"about": "By transition-state theory, at kT/h over the highest in free energy of the top and the two sides, with no tunnelling, diffusion or count of equivalent paths. Where two fragments meet, a constant is per site, and is to be multiplied by both coverages. The adsorbate's atoms vibrate harmonically on a rigid slab, with imaginary modes and those under 50 cm⁻¹ raised to that, which understates the entropy of what is loosely bound.", "°C": [200, 300, 400], "forward": {"rev-vdW-DF2_zero_point_change_to_the_top_eV": -0.07, "rev-vdW-DF2_prefactor_over_the_top_at_300_°C_per_s": "2.5e+12", "log10_rate_constant_per_s": {"rev-vdW-DF2": [-2.9, -0.2, 1.7], "r²SCAN+rVV10": [-5.1, -2.0, 0.2], "optB88-vdW": [-2.5, 0.1, 2.0], "RPBE": [-3.8, -0.9, 1.1], "range": [2.6, 2.1, 1.8], "range_without_RPBE": [2.6, 2.1, 1.8]}}, "backward": {"rev-vdW-DF2_zero_point_change_to_the_top_eV": 0.07, "rev-vdW-DF2_prefactor_over_the_top_at_300_°C_per_s": "1.5e+11", "log10_rate_constant_per_s": {"rev-vdW-DF2": [12.0, 11.8, 11.6], "r²SCAN+rVV10": [12.0, 11.8, 11.7], "optB88-vdW": [12.0, 11.8, 11.7], "RPBE": [9.9, 10.1, 10.2], "range": [2.1, 1.7, 1.5], "range_without_RPBE": [0.0, 0.0, 0.1]}}}, "in_rev-vdW-DF2": {"apart": {"NH3*": "N to 1 Si", "F*": "F to 1 Si", "HF*": "no bond to the slab", "NH2*": "N to 1 Si"}, "along_the_path": {"before": {"eV_against_the_top_on_the_structures_mesh": 0.0, "parting_N1–H3_Å": 1.15, "forming_H3–F5_Å": 1.34, "bonded": "N to 1 Si; F to 1 Ir"}, "top": {"eV_against_the_top_on_the_structures_mesh": 0.0, "parting_N1–H3_Å": 1.15, "forming_H3–F5_Å": 1.34, "bonded": "N to 1 Si; F to 1 Ir"}, "after": {"eV_against_the_top_on_the_structures_mesh": -0.08, "parting_N1–H3_Å": 1.62, "forming_H3–F5_Å": 1.0, "bonded": "N to 1 Si"}}, "at_the_top": {"bonds_to_the_slab_Å": {"N1–Si(s)": [1.87], "F5–Ir(s)": [2.27]}, "own_bonds_Å": {"N1–H2": 1.03, "N1–H3": 1.15, "N1–H4": 1.03}, "bader_charge_e": -0.73, "bader_charges_e": {"N1": -1.35, "H2": 0.39, "H3": 0.57, "H4": 0.39, "F5": -0.73}, "work_function_eV": {"clean": 4.95, "with_it": 4.67}, "d_band_centre_of_the_bonded_atoms_when_clean_eV": -2.14, "largest_move_of_a_slab_atom_Å": 0.17, "wavenumbers_cm-1": "88 138 146 200 328 415 508 809 867 1397 1480 1546 1627 3339 3420", "structure_Å": "N1 0.00 0.00 1.86; H2 -0.51 -0.71 2.39; H3 1.11 -0.31 1.79; H4 -0.05 0.89 2.37; F5 2.40 -0.64 1.62; Si(s) -0.58 0.17 0.09; Ir(s) 3.35 -0.54 -0.43"}}, "notes": ["In rev-vdW-DF2, r²SCAN+rVV10, optB88-vdW the top lies below the reactants or the products, so the barrier is only the rise to the higher of those."], "notes_on_the_results": {"doubts": ["The minimum just after the top lies 0.22 eV below the products apart, so the way back from there is that much higher."]}, "run_times": ["a search for a fragment's poses with the learned potential PET-MAD (100 atoms): 163 s on 16 vCPUs (AMD EPYC).", "a search for a step's saddles with the learned potential PET-MAD (101 atoms): 1,087 s on 16 vCPUs (AMD EPYC).", "rev-vdW-DF2 search for a saddle and its ends in our DFT code, with the learned potential PET-MAD choosing the steps, 2 runs (101 atoms): 616 to 789 s each on 16 vCPUs (AMD EPYC).", "rev-vdW-DF2 relaxation of a slab in our DFT code (96 atoms): 55 s on 16 vCPUs (AMD EPYC).", "rev-vdW-DF2 single point on a slab in our DFT code, with a search for lower electronic states, 3 runs (96 to 101 atoms): 24 to 269 s each on 16 vCPUs (AMD EPYC).", "r²SCAN+rVV10 single point on a slab in our DFT code, with a search for lower electronic states, 2 runs (96 to 101 atoms): 124 to 126 s each on 16 vCPUs (AMD EPYC).", "optB88-vdW single point on a slab in our DFT code, with a search for lower electronic states, 2 runs (96 to 101 atoms): 24 to 57 s each on 16 vCPUs (AMD EPYC, Intel Xeon).", "RPBE single point on a slab in our DFT code, with a search for lower electronic states, 2 runs (96 to 101 atoms): 22 to 49 s each on 16 vCPUs (AMD EPYC, Intel Xeon).", "searches for saddles and their ends with a learned potential, and not DFT (101 atoms): 11 s on one shared H100.", "rev-vdW-DF2 force constants of an adsorbate by finite differences in our DFT code (101 atoms): 1,757 s on 16 vCPUs (Intel Xeon)."]}